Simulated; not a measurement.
{"formula": "SrAuBi3", "space_group": "Pmn2_1", "property": "orbital make-up of the electronic states", "method": {"name": "r²SCAN+rVV10, with Löwdin's projections of the states", "program": "our DFT code", "known_error": "In our tests on 61 crystals, our DFT code and VASP agreed within 0.05 eV on a centre and 1 point on a share nine times in ten, but another choice of orbitals often changes a share by 10 to 60% of itself, and typically moves a centre by 0.1 eV, or by 0.3 for an early metal's d and 0.7 for a metal's p."}, "notes": ["Our DFT code projects the states on free atoms' orbitals, made orthogonal by Löwdin's method, and our own script averages over energy, so counts and shares are approximate.", "A shell's centre is the mean energy of the middle 80% of its filled states, over all its element's atoms, and its marks are the means around their 10% and 90% points. Its count includes its share of the bonds, so a formally empty shell has one too.", "Energies are from the Fermi level, and states are counted down to −12 eV, or −17 for Bi 6s and Bi 6p. A shell may have gaps between its marks, so its centre is a mean and needn't be a level. Weight in a distant band can pull a mark far out, and the centre too.", "Densities of states are of both spins, and are converged to about 5%, except beside narrow peaks and in dips. Those at the Fermi level are averaged over about 0.1 eV, so beside a steep edge they take in its tail.", "The rest of the states lies in shells that aren't named, such as most elements' outer s, or in no orbital, as between the atoms. Most metals' empty p shells aren't projected on, so their neighbours' counts and shares take in part of that weight.", "The empty d shell of Sr is projected on for the shares, and not for the counts.", "The d shell of Sr is wide enough to take in part of the neighbours' states, so its weight at the Fermi level can be too high.", "These states are calculated without spin–orbit coupling, which would split Au 5d and Bi 6p."], "values": {"filled_shells": {"Au 5d": {"electrons_per_atom": 9.7, "centre_eV": -4.73, "lower_mark_eV": -5.3, "upper_mark_eV": -3.4}, "Bi 6s": {"electrons_per_atom": 1.9, "centre_eV": -11.0, "lower_mark_eV": -12.5, "upper_mark_eV": -6.0}, "Bi 6p": {"electrons_per_atom": 3.5, "centre_eV": -2.79, "lower_mark_eV": -6.1, "upper_mark_eV": -0.6}}, "states_at_the_fermi_level_per_eV_per_atom": 0.32, "mean_states_per_eV_per_atom_in_ranges_from_the_fermi_level": {"−1.5 to 0 eV": 0.51, "−0.3 to 0 eV": 0.36, "0 to 0.3 eV": 0.3, "0 to 1.5 eV": 0.44}, "shares_at_the_fermi_level_percent": {"Bi 6p": 71, "Sr 4d": 12, "Au 5d": 5, "Bi 6s": 4, "the rest": 7}, "states_at_the_fermi_level_per_eV_per_atom_of_its_element": {"Sr 4d": 0.2, "Au 5d": 0.083, "Bi 6s": 0.024, "Bi 6p": 0.38}}, "structure": {"cell": {"a": 6.69, "b": 7.032, "c": 6.657}, "sites": [["Sr", "2a", 0, 0.2485, 0], ["Au", "2a", 0, 0.889, 0.3442], ["Bi", "2a", 0, 0.5929, 0.6334], ["Bi", "4b", 0.2475, 0.2062, 0.495]], "relaxed_in": "r²SCAN+rVV10", "starting_structure": "a calculated one from the Alexandria database"}, "ground_state": {"method": "r²SCAN+rVV10", "program": "our DFT code", "energy_above_hull_meV_per_atom": 120, "magnetic_order": "none"}, "notes_on_the_results": {"notes": ["Within 1.5 eV of the Fermi level the density of states, per eV and atom and averaged over about 0.1 eV, is highest (0.77) at −1.10 eV. It stays above half of that from −1.53 to −0.93 eV, which reaches beyond those 1.5 eV. Within 1.5 eV of the Fermi level it is lowest (0.24) at −0.85 eV."]}, "run_times": {"this_property": ["Our DFT code, r²SCAN+rVV10 single point with density of states, 2 runs (10 atoms, 180 k-points, 10×10×10 k-mesh for the density of states): 69 to 76 s each on 16 vCPUs (AMD EPYC).", "Of these, the runs added for the analysis of the shells (methods run: r²SCAN+rVV10) used 20 vCPU-minutes.", "Of these, the runs added for the analysis of the Fermi level (methods run: r²SCAN+rVV10) used 18 vCPU-minutes.", "A calculation may also rest on runs that weren't added for it."]}}